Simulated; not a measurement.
{"formula": "Y2Ir7B3", "space_group": "P6/mmm", "property": "relaxed structure and formation energy", "method": {"name": "r²SCAN", "program": "our DFT code", "known_error": "On alloys and other crystals with few anions or none in our tests, it missed measured formation enthalpies by 0.05 eV per atom and volumes by 1.5% on average. Its competing phases and elements may have used any of our builds. Put on one zero, their energies agreed within 0.13 meV per atom in nine of ten, but about one magnetic run in fifty ended in another state."}, "notes": ["A learned potential took the relaxation's first steps, and DFT finished it. No distortion of lower symmetry was looked for, except any that an order of spins or orbitals brings, so the crystal may be unstable against one.", "The values with spin–orbit coupling rest on a further run, with no atom moved. All the others leave it out. In our tests on six compounds, our DFT code and VASP differed by 0.01 eV per atom on average in the coupling's effect on the formation energy.", "The hull is built from a list of measured and predicted phases of these elements, in the same method. Most of those were relaxed by a learned potential and then loosely by DFT, which in a few left the potential's cell as it was.", "In our tests the cohesive energies of 22 transition metals missed by 0.4 eV per atom on average, and a compound carries its elements' errors in proportion.", "The states at the Fermi level are averaged over about 0.1 eV.", "A label such as Y1 counts that element's sites, in the structure's order.", "The formation energy is relative to hcp Y (ferromagnetic in r²SCAN, unlike the real metal; the moments lower that metal by about 40 meV per Y atom), fcc Ir and α-rhombohedral B.", "Our list of phases has no other structure of this formula, so none was compared."], "structure": {"cell": {"a": 5.478, "c": 13.289}, "sites": [["Y", "1a", 0, 0, 0], ["Y", "1b", 0, 0, 0.5], ["Y", "2e", 0, 0, 0.2618], ["Ir", "2c", "1/3", "2/3", 0], ["Ir", "6i", 0.5, 0, 0.163], ["Ir", "6i", 0.5, 0, 0.3876], ["B", "2d", "1/3", "2/3", 0.5], ["B", "4h", "1/3", "2/3", 0.2719]], "relaxed_in": "r²SCAN", "before_relaxation": {"source": "a guess, made by putting other elements into another crystal's structure, and relaxing or resizing it with learned potentials", "space_group": "P6/mmm", "cell": {"a": 5.501, "c": 13.172}, "sites": [["Y", "1a", 0, 0, 0], ["Y", "1b", 0, 0, 0.5], ["Y", "2e", 0, 0, 0.2589], ["Ir", "2c", "1/3", "2/3", 0], ["Ir", "6i", 0.5, 0, 0.1648], ["Ir", "6i", 0.5, 0, 0.3884], ["B", "2d", "1/3", "2/3", 0.5], ["B", "4h", "1/3", "2/3", 0.2723]]}}, "values": {"formation_energy_eV_per_atom": -0.658, "energy_above_hull_meV_per_atom": 34, "cohesive_energy_eV_per_atom": 7.05, "band_gap_eV": 0.0, "states_at_fermi_level_per_eV_per_atom": 0.47, "unenhanced_sommerfeld_coefficient_mJ_per_K2_per_mol_of_atoms": 1.1, "density_g_per_cm3": 14.96, "volume_Å3_per_atom": 14.39, "magnetic_order": "none", "formation_energy_with_spin_orbit_eV_per_atom": -0.647, "band_gap_with_spin_orbit_eV": 0.0, "states_at_fermi_level_with_spin_orbit_per_eV_per_atom": 0.51, "dimensions_of_bonding": 3, "is_polar": false, "nearest_neighbours_Å": {"Ir–B": 2.14, "Ir–Ir": 2.68, "Y–Ir": 3.04}, "neighbours": {"Y1": "18 Ir (6 at 3.16 and 12 at 3.49 Å) and 2 Y at 3.48 Å", "Y2 and Y3": "12 Ir at 3.04 to 3.21 Å, 6 B at 3.16 to 3.17 Å and 2 Y at 3.17 to 3.48 Å", "Ir1": "9 Ir (6 at 2.68 and 3 at 3.16 Å) and 3 Y at 3.16 Å", "Ir2": "2 B at 2.14 Å (95° apart), 7 Ir (2 at 2.68, 4 at 2.74 and 1 at 2.98 Å) and 4 Y (2 at 3.04 and 2 at 3.49 Å)", "Ir3": "4 B (2 at 2.18 and 2 at 2.21 Å), 6 Ir (4 at 2.74, 1 at 2.98 and 1 at 2.99 Å) and 4 Y (2 at 3.12 and 2 at 3.21 Å)", "B1 and B2": "6 Ir at 2.14 to 2.21 Å and 3 Y at 3.16 to 3.17 Å"}, "lowest_mixture_of_other_formulas": [{"formula": "Y2Ir5B2", "space_group": "R-3m", "share_of_atoms": 0.562, "formation_energy_eV_per_atom": -0.815, "structure_is_by_analogy": true}, {"formula": "Y2Ir9B6", "space_group": "P6/mmm", "share_of_atoms": 0.354, "formation_energy_eV_per_atom": -0.657, "structure_is_from": "OQMD"}, {"formula": "Ir", "share_of_atoms": 0.083}], "energy_above_that_mixture_meV_per_atom": 34}, "notes_on_the_results": {"notes": ["The relaxed crystal is itself among the listed phases, one built by analogy with a form of Y₂Co₇B₃.", "No lower state came from starting with parallel or opposed spins."]}, "run_times": {"relaxation_and_ground_state": ["The learned potential PET-MAD, first guess at the structure, which DFT may not use (24 atoms): 15 s on 4 vCPUs (Intel Xeon).", "Our DFT code, r²SCAN single point, 5 runs (24 atoms): from 10 s (147 k-points, light settings) to 35 s (192 k-points, light settings) on 4 vCPUs, summing to 2.1 min.", "Our DFT code, r²SCAN single point, 8 runs: from 10 s (24 atoms, 147 k-points, spin-polarised, light settings) to 99 s (48 atoms, 96 k-points, spin-polarised, light settings) on 16 vCPUs (Intel Xeon), summing to 4.3 min.", "Our DFT code, r²SCAN relaxation (24 atoms, 147 k-points, 6 steps): 11 s on 16 vCPUs (Intel Xeon).", "Our DFT code, r²SCAN single point with band energies (24 atoms, 147 k-points, bands at 71 k-points): 21 s on 16 vCPUs (AMD EPYC).", "Our DFT code, r²SCAN single point with density of states (24 atoms, 81 k-points, 648-point k-mesh for the density of states): 11 s on 16 vCPUs (Intel Xeon).", "Our DFT code, r²SCAN+SOC single point with density of states (24 atoms, 81 k-points, 648-point k-mesh for the density of states): 45 s on 16 vCPUs (Intel Xeon).", "Together these used 1.7 vCPU-hours."]}}